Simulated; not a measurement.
{"material": "amorphous B₆₄Si₃₆ oxide", "family": "silicate glasses and oxynitrides", "design": {"base": "Si", "second": "B", "second_percent": 64, "third": null, "third_percent": 0, "fourth": null, "fourth_percent": 0, "nitrogen": 0}, "nominal_atomic_percent": {"B": 23.88, "O": 62.69, "Si": 13.43}, "method": "One cell of this glass, which learned potentials quenched from the melt and DFT then relaxed. One cell's values scatter about the glass's. Springs kept the hot anions from pairing. So fast a quench leaves more disorder than a real glass has, and the composition may really crystallise or unmix. VASP then calculated the cells in r²SCAN+rVV10 at one k-point, without spin. A cell counts as relaxed if no force is over 0.15 eV/Å. A learned potential proposes how the ions follow a strain or a field, and directions in which it slides are pinned. That can leave one cell's modulus a fifth too high. The moduli are Voigt's averages, an upper bound. Neighbours are counted within 1.32 times the cation's usual distance to its three nearest anions, and their means are over the cations. The mean bond length averages each kind of bond's median. The formation energy is from the elements' crystals and molecules, whose runs had their own cutoff and k-meshes, with no correction. The electrons' responses are plain r²SCAN's. The spectrum is of independent electrons on a finer mesh, with the empty bands raised by HSE06's shift. Tauc's line is fitted where α is 30,000 to 200,000 per cm, and no gap is given where it ends well below the cells' lowest transitions. The index is at 633 nm, from ε∞ in a finite field, with that spectrum's dispersion.", "check_against_measurements": {"summary": "Against measurements on dense films and bulk glasses of oxides and oxynitrides, this method's mean error, and its root-mean-square error in a change, were: density 1% low and 5% (45 cases); Young's modulus 18% low and 21% (29 cases); index 1% high and 3% (34 cases); dielectric constant κ 3% low and 37% (76 cases); Tauc gap 13% low and 23% (31 cases, and 1 with no value). Over amorphous materials of all sorts, they were 1% high and 2% for 50 bond lengths, and 1% high and 13% for 53 coordination numbers. No formation energy or thermal conductivity was compared.", "properties": {"density": {"bar": "met", "least_change_taken_as_resolved": "12%"}, "Young's modulus": {"bar": "missed, with an error in a change of 21% (23% among films), against a bar of 11% and 64% for predicting no change", "least_change_taken_as_resolved": "26%"}, "refractive index": {"bar": "missed, with an error in a change of 4.1% among films, against a bar of 3.5% and 19% for predicting no change", "least_change_taken_as_resolved": "7%"}, "dielectric constant κ": {"bar": "missed, with an error in a change of 37% (45% among films), against a bar of 15% and 90% for predicting no change", "least_change_taken_as_resolved": "57%"}, "Tauc gap": {"bar": "missed, with an error in a change of 23%, against a bar of 9% and 39% for predicting no change", "least_change_taken_as_resolved": "26%"}, "mean bond length": {"bar": "missed, with an error in a change of 2.7% among films, against a bar of 2% and 22% for predicting no change", "least_change_taken_as_resolved": "4%"}, "mean coordination number": {"bar": "missed, with an error in a change of 13% (15% among films), against a bar of 10% and 69% for predicting no change", "least_change_taken_as_resolved": "17%"}}}, "atoms_in_the_cell": {"B": 24, "O": 62, "Si": 13}, "density_g_per_cm3": 2.079, "youngs_modulus_gpa": 26.342, "mean_coordination": 3.351, "mean_bond_length_angstrom": 1.471, "formation_energy_ev_per_atom": -2.704, "static_dielectric_constant": 3.692, "refractive_index": 1.484, "tauc_gap_ev": 7.921, "bulk_modulus_gpa": 21.049, "shear_modulus_gpa": 10.199, "electronic_dielectric_constant": 2.179, "hse06_gap_between_levels_at_gamma_ev": 7.487, "failures": [], "structure_from_the_learned_potential": {"cubic_cell_side_angstrom": 10.862, "positions_angstrom": {"B": [[0.019, 1.387, 0.65], [3.285, 9.618, 4.511], [7.692, 6.357, 2.624], [4.095, 0.234, 0.57], [8.457, 3.588, 7.785], [1.011, 3.734, 1.004], [3.862, 4.484, 8.115], [8.562, 4.482, 10.046], [6.046, 9.474, 0.985], [4.584, 7.398, 4.171], [0.681, 6.027, 4.539], [10.278, 6.49, 10.498], [3.421, 0.7, 2.902], [8.481, 1.441, 8.665], [9.735, 10.705, 9.767], [7.828, 2.405, 0.164], [5.199, 6.117, 1.998], [7.019, 9.328, 5.878], [6.237, 5.99, 5.594], [10.072, 5.331, 7.187], [2.967, 2.984, 4.009], [0.53, 3.669, 4.562], [7.352, 2.084, 2.594], [0.06, 1.312, 4.979]], "O": [[9.333, 4.2, 6.974], [9.152, 9.536, 10.162], [3.136, 5.066, 7.104], [10.624, 2.562, 4.519], [8.81, 5.574, 2.606], [7.906, 4.224, 8.874], [5.802, 2.344, 5.632], [8.257, 2.246, 7.59], [2.1, 7.295, 7.954], [5.885, 9.739, 6.515], [8.311, 3.689, 0.268], [0.101, 7.211, 9.577], [9.522, 6.577, 7.11], [10.795, 4.877, 4.779], [5.511, 7.042, 5.126], [4.505, 6.863, 2.917], [2.09, 0.217, 8.047], [7.775, 7.587, 3.217], [2.816, 1.669, 3.659], [7.972, 8.548, 6.461], [6.547, 5.889, 2.052], [6.333, 4.819, 4.915], [0.858, 1.177, 6.055], [10.367, 0.239, 4.354], [0.539, 5.167, 7.464], [5.04, 10.129, 0.353], [3.703, 8.337, 4.594], [5.416, 1.044, 7.921], [3.701, 4.758, 9.435], [4.15, 3.651, 4.036], [10.678, 0.507, 10.49], [1.879, 3.724, 4.355], [0.43, 6.606, 3.335], [2.51, 6.764, 10.577], [4.812, 3.571, 7.763], [6.222, 9.59, 2.32], [3.967, 1.004, 1.695], [2.749, 10.205, 5.618], [8.241, 1.463, 3.404], [6.433, 2.937, 3.089], [9.501, 5.459, 10.061], [0.752, 2.522, 0.419], [1.916, 9.155, 9.791], [6.925, 6.15, 6.77], [10.394, 1.138, 1.891], [3.371, 1.806, 6.424], [4.53, 5.562, 0.943], [10.44, 6.792, 0.947], [7.212, 9.768, 4.616], [6.855, 10.014, 8.92], [3.416, 10.261, 3.303], [1.553, 6.523, 5.458], [7.915, 1.659, 9.898], [8.868, 9.895, 2.568], [4.223, 9.643, 8.555], [7.334, 1.769, 1.254], [9.349, 0.402, 8.556], [3.222, 0.462, 10.411], [0.108, 4.339, 1.845], [2.196, 4.344, 0.707], [6.889, 8.643, 0.275], [7.821, 7.555, 8.901]], "Si": [[5.581, 10.302, 7.994], [10.369, 5.809, 2.233], [5.702, 3.422, 4.429], [2.279, 0.607, 6.499], [7.693, 8.927, 9.755], [9.468, 0.466, 3.02], [8.039, 7.188, 7.326], [1.83, 6.029, 6.989], [7.549, 9.174, 3.166], [3.239, 5.353, 10.861], [4.859, 2.19, 6.94], [1.666, 7.603, 9.486], [2.879, 10.298, 9.199]]}}, "structure_relaxed_by_dft": {"cubic_cell_side_angstrom": 10.889, "positions_angstrom": {"B": [[0.027, 1.418, 0.633], [3.368, 9.67, 4.481], [7.753, 6.345, 2.64], [4.152, 0.306, 0.531], [8.393, 3.636, 7.86], [1.067, 3.722, 1.071], [3.858, 4.45, 8.168], [8.574, 4.518, 10.081], [6.105, 9.542, 0.934], [4.625, 7.394, 4.157], [0.682, 6.019, 4.609], [10.316, 6.485, 10.55], [3.45, 0.764, 2.874], [8.423, 1.497, 8.678], [9.798, 10.821, 9.72], [7.823, 2.427, 0.16], [5.25, 6.08, 1.998], [7.035, 9.301, 5.854], [6.259, 6.013, 5.625], [10.125, 5.329, 7.274], [2.925, 3.017, 4.047], [0.478, 3.668, 4.666], [7.288, 2.149, 2.592], [0.008, 1.271, 4.987]], "O": [[9.388, 4.184, 7.142], [9.229, 9.626, 10.068], [3.164, 5.08, 7.161], [10.598, 2.561, 4.645], [8.854, 5.533, 2.675], [7.838, 4.288, 8.944], [5.749, 2.325, 5.628], [8.095, 2.311, 7.628], [2.123, 7.314, 8.007], [5.897, 9.684, 6.508], [8.42, 3.671, 0.254], [0.143, 7.219, 9.663], [9.57, 6.572, 7.132], [10.792, 4.89, 4.89], [5.552, 7.071, 5.131], [4.536, 6.775, 2.94], [2.126, 0.139, 8.037], [7.862, 7.594, 3.187], [2.807, 1.724, 3.615], [8.022, 8.547, 6.423], [6.607, 5.888, 2.056], [6.311, 4.82, 4.981], [0.834, 1.029, 6.025], [10.326, 0.256, 4.281], [0.57, 5.185, 7.551], [5.17, 10.304, 0.313], [3.765, 8.377, 4.501], [5.351, 0.982, 7.88], [3.675, 4.69, 9.492], [4.101, 3.699, 4.107], [10.744, 0.568, 10.467], [1.824, 3.719, 4.426], [0.451, 6.559, 3.38], [2.568, 6.752, 10.615], [4.794, 3.523, 7.803], [6.195, 9.499, 2.286], [3.969, 1.071, 1.653], [2.844, 10.22, 5.614], [8.19, 1.512, 3.38], [6.373, 2.992, 3.11], [9.505, 5.504, 10.057], [0.854, 2.502, 0.487], [1.966, 9.159, 9.856], [6.965, 6.177, 6.79], [10.292, 1.198, 1.82], [3.309, 1.821, 6.43], [4.602, 5.54, 0.922], [10.458, 6.739, 0.986], [7.198, 9.741, 4.585], [6.917, 10.073, 8.854], [3.51, 10.362, 3.301], [1.57, 6.52, 5.514], [7.885, 1.656, 9.937], [8.801, 9.972, 2.505], [4.267, 9.603, 8.6], [7.249, 1.867, 1.248], [9.384, 0.547, 8.544], [3.26, 0.461, 10.398], [0.132, 4.301, 1.898], [2.239, 4.372, 0.805], [6.976, 8.756, 0.21], [7.877, 7.612, 8.89]], "Si": [[5.592, 10.281, 7.972], [10.41, 5.766, 2.28], [5.657, 3.448, 4.466], [2.281, 0.561, 6.491], [7.765, 9.007, 9.706], [9.406, 0.512, 2.968], [8.097, 7.21, 7.325], [1.857, 6.04, 7.049], [7.545, 9.167, 3.131], [3.275, 5.331, 0.028], [4.814, 2.166, 6.94], [1.705, 7.607, 9.55], [2.919, 10.288, 9.216]]}}, "run_times": ["melt and quench on the learned potential PET-MAD-S 1.6 (with VASP's single points, to correct its pressure), 6 runs (99 to 102 atoms): 6,067 to 10,093 s each on 4 vCPUs (AMD EPYC).", "r²SCAN+rVV10 relaxation in VASP, 6 runs (99 to 102 atoms): 343 to 1,279 s each on 16 vCPUs (AMD EPYC, Intel Xeon).", "r²SCAN response to a field in VASP, 4 runs (99 to 102 atoms): 839 to 1,749 s each on 16 vCPUs (AMD EPYC).", "r²SCAN response to a field in VASP (again, by damped steps, as the Born charges had missed their sum rule), 3 runs (99 to 102 atoms): 2,004 to 2,321 s each on 16 vCPUs (AMD EPYC).", "r²SCAN+rVV10 force constants in VASP, 4 runs (99 to 102 atoms): 485 to 731 s each on 16 vCPUs (AMD EPYC, Intel Xeon).", "r²SCAN+rVV10 elastic constants in VASP, 6 runs (99 to 102 atoms): 627 to 1,162 s each on 16 vCPUs (AMD EPYC, Intel Xeon).", "HSE06 levels in VASP, 4 runs (99 to 102 atoms): 124 to 159 s each on 16 vCPUs (AMD EPYC, Intel Xeon).", "r²SCAN optical spectrum in VASP, 4 runs (99 to 102 atoms): 477 to 611 s each on 16 vCPUs (AMD EPYC)."]}